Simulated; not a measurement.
{"formula": "BaMgF4", "space_group": "Cmcm", "property": "band gap", "method": {"name": "HSE06, without phonons or spin–orbit coupling, but for the values that name the coupling", "program": "dft", "known_error": "In our tests on 19 halides to which it gave over 6 eV, HSE06 was 2 eV narrower than the measured gap on average."}, "notes": ["The remaining notes are on the crystal's structure and ground state.", "A real form can lie above another if it is made at high pressure or temperature. DFT can also misrank two forms, as r²SCAN puts rutile above anatase, and hcp Co above bcc."], "caution": "The crystal's structure or ground state is in some doubt; see the notes after the results.", "structure": {"cell": {"a": 4.154, "b": 14.268, "c": 5.75}, "sites": [["Ba", "4c", 0, 0.3562, 0.25], ["Mg", "4c", 0, 0.0914, 0.25], ["F", "4a", 0, 0, 0], ["F", "4c", 0, 0.5845, 0.25], ["F", "8f", 0, 0.1869, 0.0114]], "relaxed_in": "r²SCAN", "starting_structure": "a calculated one from the Materials Project"}, "values": {"band_gap_eV": 9.41, "gap_type": "direct", "valence_top_at": "Γ", "conduction_bottom_at": "Γ", "least_direct_gap_eV": 9.41, "band_gap_with_spin_orbit_eV": 9.38}, "measured": ["Measured on BaMgF4 (Cmc21): optical gap 9.5 eV (absorption onset from transmission and excitation spectra)."], "ground_state": {"method": "r²SCAN", "program": "dft", "energy_above_hull_meV_per_atom": 12, "band_gap_eV": 8.16, "magnetic_order": "none"}, "notes_on_the_results": {"notes": ["The gap with spin–orbit coupling is HSE06's, less the 0.03 eV that the coupling takes from the gap in r²SCAN on this structure.", "The remaining notes are on the crystal's structure and ground state.", "Another structure of this formula, a measured one (COD 2104451) in space group Cmc2_1, lies 8 meV per atom below the crystal."]}, "run_times": {"this_property": ["HSE06 single point with band energies (12 atoms, 36 k-points, bands at 1 k-point): 16 s on 16 vCPUs (AMD EPYC).", "r²SCAN+SOC single point with band energies (12 atoms, 48 k-points, with a search for the band edges): 80 s on 16 vCPUs (Intel Xeon).", "Together these used 26 vCPU-minutes.", "Of these, the runs added for a study of the band edges with spin–orbit coupling used 21 vCPU-minutes."]}}